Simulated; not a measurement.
{"formula": "CaIrZnAl", "space_group": "Cmc2_1", "property": "orbital make-up of the electronic states", "method": {"name": "r²SCAN, with Löwdin's projections of the states", "program": "our DFT code", "known_error": "In our tests on 61 crystals, our DFT code and VASP agreed within 0.05 eV on a centre and 1 point on a share nine times in ten, but another choice of orbitals often changes a share by 10 to 60% of itself, and typically moves a centre by 0.1 eV, or by 0.3 for an early metal's d and 0.7 for a metal's p."}, "notes": ["Our DFT code projects the states on free atoms' orbitals, made orthogonal by Löwdin's method, and our own script averages over energy, so counts and shares are approximate.", "A shell's centre is the mean energy of the middle 80% of its filled states, over all its element's atoms, and its marks are the means around their 10% and 90% points. Its count includes its share of the bonds, so a formally empty shell has one too.", "In our tests against measurement (in arXiv:1505.05245 and arXiv:2007.11150), r²SCAN put the d states of Zn and Cd 1.6 to 3.2 eV too high.", "Energies are from the Fermi level, and states are counted down to −12 eV, or −17 for Zn 3d and Al 3p. A shell may have gaps between its marks, so its centre is a mean and needn't be a level. Weight in a distant band can pull a mark far out, and the centre too.", "Densities of states are of both spins, and are converged to about 5%, except beside narrow peaks and in dips. Those at the Fermi level are averaged over about 0.1 eV, so beside a steep edge they take in its tail.", "The rest of the states lies in shells that aren't named, such as most elements' outer s, or in no orbital, as between the atoms. Most metals' empty p shells aren't projected on, so their neighbours' counts and shares take in part of that weight.", "The empty d shell of Ca is projected on for the shares, and not for the counts.", "The d shell of Ca is wide enough to take in part of the neighbours' states, so its weight at the Fermi level can be too high.", "These states are calculated without spin–orbit coupling, which would split Ir 5d."], "values": {"filled_shells": {"Ir 5d": {"electrons_per_atom": 8.5, "centre_eV": -2.62, "lower_mark_eV": -4.5, "upper_mark_eV": -1.3}, "Zn 3d": {"electrons_per_atom": 10.0, "centre_eV": -7.26, "lower_mark_eV": -7.5, "upper_mark_eV": -6.9}, "Al 3p": {"electrons_per_atom": 2.6, "centre_eV": -3.05, "lower_mark_eV": -6.4, "upper_mark_eV": -0.4}}, "states_at_the_fermi_level_per_eV_per_atom": 0.51, "mean_states_per_eV_per_atom_in_ranges_from_the_fermi_level": {"−1.5 to 0 eV": 0.43, "−0.3 to 0 eV": 0.5, "0 to 0.3 eV": 0.46, "0 to 1.5 eV": 0.45}, "shares_at_the_fermi_level_percent": {"Al 3p": 34, "Ir 5d": 21, "Ca 3d": 18, "Zn 3d": 1, "the rest": 25}, "states_at_the_fermi_level_per_eV_per_atom_of_its_element": {"Ca 3d": 0.37, "Ir 5d": 0.44, "Zn 3d": 0.013, "Al 3p": 0.7}}, "structure": {"cell": {"a": 4.059, "b": 10.615, "c": 7.301}, "sites": [["Ca", "4a", 0, 0.0548, 0], ["Ir", "4a", 0, 0.2226, 0.491], ["Zn", "4a", 0, 0.3435, 0.1881], ["Al", "4a", 0, 0.3228, 0.8061]], "relaxed_in": "r²SCAN", "starting_structure": "a calculated one from the Open Quantum Materials Database"}, "ground_state": {"method": "r²SCAN", "program": "our DFT code", "energy_above_hull_meV_per_atom": 86, "magnetic_order": "none"}, "notes_on_the_results": {"notes": ["Within 1.5 eV of the Fermi level the density of states, per eV and atom and averaged over about 0.1 eV, is highest (0.54) at −0.05 eV. Within 1.5 eV of the Fermi level it is lowest (0.30) at −1.25 eV."]}, "run_times": {"this_property": ["Our DFT code, r²SCAN single point with density of states, 2 runs (8 atoms, 405 k-points, 2,601-point k-mesh for the density of states): 17 to 65 s each on 16 vCPUs.", "Of these, the runs added for the analysis of the shells (methods run: r²SCAN) used 4.5 vCPU-minutes.", "Of these, the runs added for the analysis of the Fermi level (methods run: r²SCAN) used 17 vCPU-minutes.", "A calculation may also rest on runs that weren't added for it."]}}